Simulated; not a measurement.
{"formula": "Pb", "space_group": "Fm-3m", "property": "surface energy and work function", "of": {"face": "(1 0 0)", "termination": "Pb, with Pb at 2.50 Å beneath it as cut"}, "method": {"name": "r²SCAN on a slab", "program": "dft", "known_error": "In our r²SCAN tests, work functions were 0.2 eV too low on average and up to 0.7 (37 faces of 16 crystals), and five elements' mean surface energies within 21% of measurement; compounds' are untested."}, "notes": ["The surface stress is rough: in our test on one face of a metal, it went from 0.8 to 1.9 N/m with the mesh and the thickness.", "The cut breaks 32.0 Pb–Pb (3.53 Å) bonds per nm², for the two new faces together.", "The slab is bare and stoichiometric. A learned potential (PET-OMat) chose its cut and starting positions, from which r²SCAN relaxed it. A reconstruction may have been missed, and no other thickness was tried.", "The values leave out spin–orbit coupling."], "caution": "Some of these results are doubtful; see the notes after them.", "values": {"surface_energy_J_per_m2": 0.31, "work_function_eV": 3.91, "tensile_surface_stress_averaged_over_directions_N_per_m": 0.3, "outer_atoms_move_out_from_slab_middle_A": {"Pb": -0.11}}, "measured": ["The measured work function is 4.25 eV, on a polycrystal (quoted by Tran et al., arXiv:1902.07811, 2019).", "A measured value depends on the face, and on how clean and flat the surface was.", "Measured on Pb (fcc, Fm-3m): mean surface energy 0.56 J/m².", "Measured on Pb (Fm-3m): mean surface energy 0.56 J/m² (generally measured just below melting point).", "Measured: work function 4.01 eV ((100) face)."], "structure": {"cell": {"a": 4.996}, "sites": [["Pb", "4a", 0, 0, 0]], "relaxed_in": "r²SCAN", "starting_structure": "a measured one from the Crystallography Open Database", "slab": {"atoms": 6, "thickness_A": 15.0, "surface_cell": {"a": 3.53, "b": 3.53, "gamma": 90.0}}}, "ground_state": {"method": "r²SCAN", "program": "dft", "energy_above_hull_meV_per_atom": 0, "magnetic_order": "none"}, "notes_on_the_results": {"notes": ["The atoms of so soft a crystal can stay where the learned potential left them, with forces under the limit, so the outer atoms' moves are unsure."]}, "run_times": {"this_property": ["The learned potential PET-OMat, first guess at the structure, which DFT may not use (1 atom): 8 s on 4 vCPUs (AMD EPYC).", "The learned potential PET-OMat, screening and relaxations of candidate slabs, 3 runs (at most 112 atoms): from 22 s (1 face) to 30 s (7 faces) on 16 vCPUs (AMD EPYC), summing to 76 s.", "r²SCAN relaxation in a fixed cell, 2 runs (121 k-points, cell with vacuum, 4 steps): 11 s (5 atoms) and 22 s (6 atoms) on 4 vCPUs (AMD EPYC).", "r²SCAN relaxation in a fixed cell, 2 runs (cell with vacuum, 4 steps): 11 s (9 atoms, 88 k-points) and 29 s (18 atoms, 44 k-points) on 16 vCPUs (AMD EPYC).", "r²SCAN single point, 6 runs: from 11 s (5 atoms, 256 k-points, cell with vacuum) to 44 s (1 atom, 6,512 k-points) on 4 vCPUs (AMD EPYC), summing to 2.7 min.", "r²SCAN single point, 2 runs: 21 s (2 atoms, 3,552 k-points) and 30 s (18 atoms, 96 k-points, cell with vacuum) on 16 vCPUs (AMD EPYC).", "Together these used 58 vCPU-minutes.", "These runs were for 4 cuts of its faces together."]}}